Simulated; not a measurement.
{"defect": "interstitial O", "place": "2.8 Å into the amorphous In₃GaZn₂O₈ from interface 1, amorphous In₃GaZn₂O₈ under amorphous Al₂O₃", "stack": "amorphous Al₂O₃ on amorphous In₃GaZn₂O₈", "series": ["interstitial O beside site 216 in a stack of amorphous Al₂O₃ on amorphous InGaZnO₄, and in stacks made from the same glass, by the channel's share of In among In and Ga"], "model": "The clean cell has 270 atoms and is 11.0 × 11.0 Å in the plane. It repeats 15 Å of amorphous In₃GaZn₂O₈ and 12 Å of amorphous Al₂O₃, with no vacuum. The periodic stack has 15 Å of amorphous In₃GaZn₂O₈ and 12 Å of amorphous Al₂O₃, with two abrupt interfaces and no hydrogen. Both glasses were melted and quenched together, with walls to keep their cations from mixing, on the learned potential NEP89, and then annealed on the learned potential PET-MAD, while a restraint kept the layers from polarising along the normal. This one was chosen from 8 that r²SCAN relaxed, by their energies, gaps, built-in fields and odd coordinations. It was quenched as InGaZnO₄, and In then replaced half of the Ga, evenly in depth and on the sites with more neighbours. r²SCAN aged it by keeping whichever of 882 local disturbances lowered it, and relaxed its atoms and its period at a fixed area. The glass rearranged on that replacement, with atoms moving by up to 2.1 Å, so a site may have other neighbours than in the InGaZnO₄ stack. It is one model of many possible local structures.", "method": "Plane-wave PAW DFT in our DFT code, with waves that fade out about a cutoff of 510 eV and end at 561, the one k-point (¼, ¼, ¼) and 0.01 eV of Gaussian smearing. The meta-GGA r²SCAN and the screened hybrid HSE06 each relaxed all the atoms, at a fixed lattice. The learned potential PET-MAD, which knows no charge, relaxed 124 starts near this site and proposed 32 forms. Rough neutral single points, and then the relaxed states' orbitals, suggested which charges could be stable with the Fermi level between about -0.1 and 3.9 eV on HSE06's scale below. No charge past ±4 was tried, nor past ±2 in a cell that differs from the clean one only by an O atom or an added H. r²SCAN relaxed the likeliest forms, and some that were built by rule, with the charge +2, +1, 0, −1 or −2. In each charge that it held, it also relaxed any new form among the lowest two that another learned potential found from those forms and 32 or more distortions. That search had two rounds, whose starts and forms are counted together, repeats included. The second had more and other distortions, and handed up to twice as many forms to r²SCAN. HSE06 relaxed the lowest of them and further starts, with the charge +2, +1, 0, −1 or −2. Each charge's lowest state was then solved again, in every functional, with a free spin and a search for lower electronic states. A charge counts only if it stays at the defect. Its periodic images are removed by this study's own solution of Komsa and Pasquarello's model, with a Gaussian charge and a fitted dipole between layers of calculated permittivity, lined up at the far atoms. As a check, HSE06 relaxed each state again in a cell of twice the area, without that search. A layer's band edges are calculated apart, in the same functional on a k-mesh, and lined up by the potential at its inner atoms. They are the bulk material's, and lack a thin layer's confinement, though a monolayer's are those of the lone sheet. A crystal's have r²SCAN's shift from spin–orbit coupling, which nothing else has, and a glass's lie in the tails of its bands. No energy has vibrations or temperature.", "known_errors": "Against 10 measured levels of dangling bonds at Si and SiC under SiO₂, HSE06 was 0.58 eV off on average (28% of the gap). That failed our check, as it did no better between like cases than predicting no change. On Si its +1/0 levels were on average 0.31 eV too low (28%), and its 0/−1 levels 0.13 eV too high (12%). On SiC those of a C adatom over a second-layer C, which may not be the measured centre, were 2.01 eV too high (62%). Against 46 measured levels of main-group defects in bulk crystals, placed in the middle of such stacks' channels, HSE06 gave a value for 43, and was 0.13 eV off on average (7% of the gap). That missed our marks, but beat predicting no change between like cases. Against 24 measured levels of transition metals placed likewise, HSE06 was 0.18 eV off on average (13% of the gap). That passed our check. Against 9 measured levels in insulators, which are less surely assigned, HSE06 gave a value for 7, and was 0.54 eV off on average (8% of the insulator's calculated gap), mostly too low. That missed our marks, but beat predicting no change between like cases. Against 36 measured valence offsets at insulators, HSE06 was 0.73 eV off on average (36% of their size), mostly too low. That missed our marks, but beat predicting no change between like cases. HSE06's isotropic hyperfine couplings were a median of 22% from 9 measured ones. That missed our marks, but beat predicting no change between like cases. A 4×4 k-mesh moved r²SCAN's formation energies of seven defects by up to 0.03 eV (about 1%) in a stack on Si that is 12 Å wide, and a Si vacancy's by 0.18 eV (about 5%) in one of 11 Å. The search for forms had one round unless the method says two, and it can miss a lower one, above all in a glass. After one round, a harder search put some charge over 0.1 eV lower in r²SCAN in 18 of 70 random defects, by 0.55 eV on average (19% of those formation energies) and up to 1.3. After two, a third round did so in 8 of 50 others, by 0.47 eV on average (23% of those formation energies) and up to 1.0. A state with fewer than two unpaired electrons had our DFT code's light search for lower electronic states, and its standard one lowered none of 180 such states. In 139 defects, VASP's r²SCAN levels on the same structures differed by 0.02 eV on average (0.8% of the first layer's HSE06 gap).", "notes": ["A cell of twice the area moves HSE06's energy of charge 0 by +0.24 eV, so the values aren't converged to better than that.", "In HSE06's charge +2 the atoms that have moved or rebonded reach nearly or right across the cell, so that form may need its own periodic images. ", "A level within about 1 eV of an edge of amorphous In₃GaZn₂O₈ may be that of a carrier which the glass traps by itself, beside the defect.", "In charge −1 it lies 1.1 Å into the amorphous In₃GaZn₂O₈ from interface 1, amorphous In₃GaZn₂O₈ under amorphous Al₂O₃.", "In charge −2 it lies 1.1 Å into the amorphous In₃GaZn₂O₈ from interface 1, amorphous In₃GaZn₂O₈ under amorphous Al₂O₃.", "In HSE06 the valence band of amorphous Al₂O₃ reaches into the gap of amorphous In₃GaZn₂O₈, to 0.15 eV, so a level or a Fermi level under that lies in that band.", "At a level outside the gap of amorphous In₃GaZn₂O₈, one of the two charges would in time give its carrier to those bands. It stays at the defect here, since this thin cell's gap is wider or its own atoms hold it."], "conventions": "Edges, levels and orbitals count from each functional's own valence edge of amorphous In₃GaZn₂O₈, where that layer comes nearest to the defect. A formation energy has the Fermi level there, and exchanges atoms with O₂ molecules. Atoms keep their numbers in the clean stack. The near atoms' places count from the defect's centre, with z across the layers. Each is at its periodic image nearest that, so a bond may cross the cell's edge. An IAO charge is an atom's charge in our DFT code's intrinsic atomic orbitals. A distortion includes any shift of whole layers against each other, which so small a cell can exaggerate.", "band_edges_eV": {"HSE06": {"amorphous In₃GaZn₂O₈": {"valence": 0.0, "conduction": 2.26}, "amorphous Al₂O₃": {"valence": 0.15, "conduction": 5.59}}, "HISS": {"amorphous In₃GaZn₂O₈": {"valence": 0.0, "conduction": 3.19}, "amorphous Al₂O₃": {"valence": 0.07, "conduction": 6.57}}, "TASK": {"amorphous In₃GaZn₂O₈": {"valence": 0.0, "conduction": 2.07}, "amorphous Al₂O₃": {"valence": 0.04, "conduction": 6.16}}, "r²SCAN": {"amorphous In₃GaZn₂O₈": {"valence": 0.0, "conduction": 1.18}, "amorphous Al₂O₃": {"valence": 0.15, "conduction": 4.52}}}, "lowest held charges as the Fermi level rises through the gap of amorphous In₃GaZn₂O₈": {"HSE06": ["+2", "+1", "0", "−2"], "HISS": ["+2", "+1", "0", "−2"], "TASK": ["+1", "0", "−2"], "r²SCAN": ["+1", "0", "−2"]}, "charge_transition_levels": [{"charges": "+2/+1", "eV": {"HSE06": 0.03, "HISS": 0.31, "TASK": -1.38}, "against amorphous In₃GaZn₂O₈": {"in the gap": ["HSE06", "HISS"], "under the valence edge": ["TASK"]}, "in_HSE06": {"both_charges_can_be_the_lowest": true, "mass_weighted_distortion_angstrom_root_u": 12.3, "note": "The two charges differ in their bonds, so the distortion and any relaxation energy include that rebonding, which may have a barrier.", "from the edges of amorphous In₃GaZn₂O₈, eV": {"over_valence": 0.03, "under_conduction": 2.23}, "from the edges of amorphous Al₂O₃, eV": {"over_valence": -0.13, "under_conduction": 5.56}}}, {"charges": "+1/0", "eV": {"HSE06": 1.35, "HISS": 1.81, "TASK": 0.41, "r²SCAN": 0.43}, "against amorphous In₃GaZn₂O₈": {"in the gap": ["HSE06", "HISS", "TASK", "r²SCAN"]}, "in_HSE06": {"both_charges_can_be_the_lowest": true, "mass_weighted_distortion_angstrom_root_u": 6.6, "note": "The two charges differ in their bonds, so the distortion and any relaxation energy include that rebonding, which may have a barrier.", "from the edges of amorphous In₃GaZn₂O₈, eV": {"over_valence": 1.35, "under_conduction": 0.92}, "from the edges of amorphous Al₂O₃, eV": {"under_conduction": 4.24}, "at the fixed atoms of charge +1": {"vertical_level_eV": 3.03, "relaxation_energy_eV": 1.69}, "at the fixed atoms of charge 0": {"vertical_level_eV": -0.09}, "eV in a cell of twice the area": 1.58}}, {"charges": "0/−1", "against amorphous In₃GaZn₂O₈": {"over the conduction edge": ["HSE06"], "in the gap": ["HISS", "TASK"]}, "in_HSE06": {"both_charges_can_be_the_lowest": false, "mass_weighted_distortion_angstrom_root_u": 17.6, "note": "The two charges differ in their bonds, so the distortion and any relaxation energy include that rebonding, which may have a barrier.", "from the edges of amorphous In₃GaZn₂O₈, eV": {"under_conduction": -0.21}, "from the edges of amorphous Al₂O₃, eV": {"over_valence": 2.32, "under_conduction": 3.12}, "eV in a cell of twice the area": 2.25}}, {"charges": "0/−2", "eV": {"HSE06": 1.61, "HISS": 2.06, "TASK": 0.48, "r²SCAN": 0.6}, "against amorphous In₃GaZn₂O₈": {"in the gap": ["HSE06", "HISS", "TASK", "r²SCAN"]}, "in_HSE06": {"both_charges_can_be_the_lowest": true, "mass_weighted_distortion_angstrom_root_u": 25.9, "note": "The two charges differ in their bonds, so the distortion and any relaxation energy include that rebonding, which may have a barrier.", "from the edges of amorphous In₃GaZn₂O₈, eV": {"over_valence": 1.61, "under_conduction": 0.66}, "from the edges of amorphous Al₂O₃, eV": {"over_valence": 1.45, "under_conduction": 3.99}, "eV in a cell of twice the area": 1.54}}, {"charges": "−1/−2", "against amorphous In₃GaZn₂O₈": {"in the gap": ["HSE06", "HISS"], "under the valence edge": ["TASK"]}, "in_HSE06": {"both_charges_can_be_the_lowest": false, "mass_weighted_distortion_angstrom_root_u": 11.9, "note": "The two charges differ in their bonds, so the distortion and any relaxation energy include that rebonding, which may have a barrier.", "from the edges of amorphous In₃GaZn₂O₈, eV": {"under_conduction": 1.53}, "from the edges of amorphous Al₂O₃, eV": {"over_valence": 0.58, "under_conduction": 4.86}, "at the fixed atoms of charge −1": {"vertical_level_eV": 3.0, "relaxation_energy_eV": 2.26}, "eV in a cell of twice the area": 0.82}}], "U = E(q+1) + E(q−1) − 2E(q), in eV, by q": {"+1": {"HSE06": 1.32, "HISS": 1.5, "TASK": 1.8}}, "charge_states": [{"charge": "+2", "in_HSE06": {"net_spin_moment_mu_B": 0, "atoms": [{"atom": "O271", "bonds_angstrom": {"O112": 1.385, "Zn43": 2.133, "In31": 2.389}, "bond_angles_degrees": [100.0, 126.8, 127.5], "iao_charge": -0.51}, {"atom": "Ga11", "bonds_angstrom": {"O193": 1.811, "O106": 1.872, "O264": 1.881, "O101": 1.904}, "bond_angles_degrees": [81.3, 100.1, 102.1, 105.1, 121.0, 134.9], "iao_charge_in_the_clean_stack": 1.11}, {"atom": "O216", "bonds_angstrom": {"O112": 1.509, "Al179": 1.97, "Zn47": 2.251}, "bond_angles_degrees": [67.8, 127.8, 141.9], "iao_charge": -0.54, "iao_charge_in_the_clean_stack": -1.0}, {"atom": "In21", "bonds_angstrom": {"O110": 2.037, "O265": 2.159, "O203": 2.172, "O67": 2.185, "O237": 2.22}, "iao_charge": 1.22, "iao_charge_in_the_clean_stack": 1.2}, {"atom": "O72", "bonds_angstrom": {"Ga1": 1.871, "Ga2": 1.902, "In39": 2.21}, "bond_angles_degrees": [92.6, 112.5, 114.4], "iao_charge": -0.78, "iao_charge_in_the_clean_stack": -0.79}, {"atom": "In31", "bonds_angstrom": {"O130": 2.001, "O70": 2.043, "O117": 2.139, "O218": 2.337, "O271": 2.389}, "iao_charge": 1.25, "iao_charge_in_the_clean_stack": 1.25}, {"atom": "O112", "bonds_angstrom": {"O271": 1.385, "O216": 1.509, "Al179": 1.977}, "bond_angles_degrees": [67.3, 113.5, 113.9], "iao_charge": -0.03, "iao_charge_in_the_clean_stack": -1.02}, {"atom": "In36", "bonds_angstrom": {"O206": 2.083, "O245": 2.095, "O75": 2.121, "O261": 2.165, "O70": 2.259}, "iao_charge": 1.16, "iao_charge_in_the_clean_stack": 1.15}], "new_bonds_angstrom": {"Ga11–O264": 1.88, "In31–O218": 2.34, "In31–O271": 2.39, "In38–O224": 2.18, "In39–O72": 2.21, "Zn43–O271": 2.13, "Zn44–O104": 2.04, "Zn59–O138": 2.05, "O73–Al151": 1.93, "O112–O216": 1.51, "O112–O271": 1.38, "O115–Al182": 1.92, "O134–Al171": 2.02, "Al178–O199": 1.96}, "broken_bonds_angstrom": {"Ga11–O216": 2.45, "In21–O72": 2.77, "In31–O112": 3.4, "In36–O224": 3.58, "Zn44–O264": 3.19, "Zn59–O112": 3.04, "O134–Al182": 2.47, "Al141–O219": 2.41, "Al150–O199": 3.02, "Al151–O233": 2.56}, "largest_move_of_a_host_atom_angstrom": {"within 5 Å": 1.14, "beyond": 0.7}, "included_correction_for_periodic_images_eV": 0.15, "near_atoms_angstrom": {"O271": [-0.29, -0.2, 0.31], "O112": [-0.68, 0.66, 1.32], "In31": [1.85, -1.22, 0.04], "Zn43": [-1.51, -1.62], "O70": [0.49, -2.33, -1.01], "O206": [1.73, 0.1, -2.22], "O216": [-1.67, 0.08, 2.29], "O130": [2.91, 0.32], "Al179": [0.13, 0.24, 3.08], "O106": [0.23, -1.5, 2.81], "In36": [0.4, -1.3, -3.02], "Zn56": [0.91, 1.84, -2.6], "O85": [-3.11, -0.39, -1.15], "O266": [2.82, -0.59], "O193": [-2.02, -2.67, 0.84], "Zn59": [-0.1, 3.48, 0.33], "Ga11": [-1.42, -2.35, 2.52], "O245": [-1.57, -1.97, -2.79], "O117": [2.58, -2.5], "O218": [3.23, -2.41, -1.42], "In39": [1.77, -3.86, -1.78], "Zn47": [-3.81, 0.7, 2.62], "O261": [-3.37, -3.54], "Ga2": [2.45, 4.26, -1.42], "O75": [0.44, -0.82, -5.08], "O101": [-2.24, -2.08, 4.21], "O237": [1.62, 2.67, -4.24], "O264": [-4.06, 3.26], "O110": [-0.56, 5.0, -4.12], "O72": [2.51, 5.41, -2.94], "In21": [4.61, -5.2], "Ga1": [4.22, -5.31, -3.63], "O67": [0.82, 3.34, -6.96], "O203": [-4.59, -6.42], "O265": [3.11, 4.31, -6.0]}}}, {"charge": "+1", "formation_energy_eV": {"HSE06": -0.64, "HISS": -1.27, "r²SCAN": 0.29}, "in_HSE06": {"net_spin_moment_mu_B": 1, "atoms": [{"atom": "O271", "bonds_angstrom": {"O112": 1.3, "In31": 2.467}, "bond_angles_degrees": [118.0], "iao_charge": -0.21}, {"atom": "O112", "bonds_angstrom": {"O271": 1.3, "Al179": 1.904, "Zn59": 2.181}, "bond_angles_degrees": [111.6, 116.4, 131.6], "iao_charge": -0.3, "iao_charge_in_the_clean_stack": -1.02}, {"atom": "In31", "bonds_angstrom": {"O130": 1.993, "O70": 2.042, "O117": 2.108, "O218": 2.248, "O271": 2.467}, "iao_charge": 1.24, "iao_charge_in_the_clean_stack": 1.25}, {"atom": "O206", "bonds_angstrom": {"Zn56": 1.963, "In36": 2.077, "In30": 2.176}, "bond_angles_degrees": [104.9, 105.2, 132.6], "iao_charge": -0.94, "iao_charge_in_the_clean_stack": -0.95}, {"atom": "In36", "bonds_angstrom": {"O206": 2.077, "O75": 2.106, "O245": 2.117, "O261": 2.167, "O70": 2.246}, "iao_charge": 1.16, "iao_charge_in_the_clean_stack": 1.15}, {"atom": "O224", "bonds_angstrom": {"Zn50": 1.914, "Zn56": 2.014, "In38": 2.202, "In6": 2.24}, "bond_angles_degrees": [88.5, 91.9, 93.4, 108.2, 127.3, 137.2], "iao_charge": -1.1, "iao_charge_in_the_clean_stack": -1.1}, {"atom": "Zn44", "bonds_angstrom": {"O193": 1.9, "O138": 1.917, "O74": 2.11, "O104": 2.16}, "bond_angles_degrees": [87.8, 89.0, 98.0, 109.0, 111.2, 145.8], "iao_charge": 1.51, "iao_charge_in_the_clean_stack": 1.52}, {"atom": "O264", "bonds_angstrom": {"Al178": 1.763, "In14": 2.08, "Ga11": 2.114}, "bond_angles_degrees": [89.6, 107.7, 162.1], "iao_charge": -0.9, "iao_charge_in_the_clean_stack": -1.0}], "new_bonds_angstrom": {"Ga11–O264": 2.11, "In31–O218": 2.25, "In31–O271": 2.47, "In38–O224": 2.2, "In39–O72": 2.22, "Zn44–O104": 2.16, "Zn59–O138": 2.11, "O112–O271": 1.3}, "broken_bonds_angstrom": {"In31–O112": 3.28, "In31–O206": 2.67, "In36–O224": 3.58, "Zn44–O264": 2.74}, "largest_move_of_a_host_atom_angstrom": {"within 5 Å": 0.93, "beyond": 0.61}, "hirshfeld_spins": {"O271": 0.54, "O112": 0.39}, "hyperfine_couplings_MHz": [{"atom": "O271", "isotope": "O-17", "isotropic": -48.6, "principal_values": [-249.4, 49.6, 53.9]}, {"atom": "O112", "isotope": "O-17", "isotropic": -44.3, "principal_values": [-192.7, 28.2, 31.5]}, {"atom": "In31", "isotope": "In-115", "isotropic": -40.3, "principal_values": [-43.4, -41.4, -36.2]}, {"atom": "Al179", "isotope": "Al-27", "isotropic": -9.1, "principal_values": [-10.4, -10.0, -6.8]}], "localised_orbitals": [{"eV": 2.61, "spin": "down", "filling": 0.0, "share_on_the_near_atoms": 0.97, "largest_shares": {"O271": 0.51, "O112": 0.37}}], "included_correction_for_periodic_images_eV": 0.06, "near_atoms_angstrom": {"O271": [0.41, -0.05], "O112": [0.07, 1.2, 0.98], "In31": [1.95, -1.3, -0.02], "O70": [0.48, -2.3, -1.03], "Zn43": [-1.9, -0.91], "Al179": [-0.13, 0.36, 2.68], "O206": [1.79, 0.09, -2.3], "O106": [0.24, -1.4, 2.57], "O216": [-1.88, -0.11, 2.45], "O130": [3.02, 0.25, 0.63], "O85": [-3.05, -0.42, -1.17], "Zn56": [0.93, 1.83, -2.58], "Zn59": [-0.07, 3.29, 0.38], "In36": [0.44, -1.31, -3.04], "O266": [-1.78, 2.8, -0.62], "O193": [-2.07, -2.65, 0.76], "Ga11": [-1.55, -2.03, 2.42], "O224": [-1.05, 1.95, -2.96], "O245": [-1.55, -2.0, -2.88], "In6": [-2.96, 1.57, -1.87], "O117": [2.59, -2.56, 1.54], "O218": [3.24, -2.43, -1.47], "In30": [3.76, -0.68, -2.83], "In38": [-1.17, 4.06, -2.33], "Zn44": [-1.96, -4.51, 0.39], "O261": [0.75, -3.39, -3.55], "O138": [-1.41, 4.78, 1.04], "O264": [-4.03, 2.95], "O75": [0.48, -0.85, -5.1], "Zn50": [-1.91, 1.78, -4.66], "O104": [-1.61, -4.86, -1.72], "In14": [-0.49, 4.99, 2.88], "Al178": [-1.39, -3.62, 4.65], "O74": [-3.91, -5.27, 0.11]}}, "change of HSE06's formation energy in a cell of twice the area, eV": 0.01, "higher_forms_without_the_electronic_search": {"r²SCAN": [{"eV_higher": 0.06, "net_spin_moment_mu_B": 1, "new_bonds_angstrom": {"Ga11–O264": 1.98, "Zn44–O104": 2.13, "Zn47–O105": 2.26, "O105–Al153": 2.09, "Al170–O222": 2.23, "Al179–O271": 2.01, "O216–O271": 1.33}, "broken_bonds_angstrom": {"In40–O105": 3.24, "Zn44–O264": 2.67, "O97–Al187": 2.43, "Al165–O222": 2.73, "Al179–O216": 2.86}}, {"eV_higher": 0.18, "net_spin_moment_mu_B": 1, "new_bonds_angstrom": {"Ga11–O264": 1.94, "Zn44–O104": 2.13, "Zn47–O105": 2.19, "Zn47–O268": 2.12, "O105–Al153": 2.11, "Al170–O222": 2.2, "Al179–O271": 1.97, "O216–O271": 1.33}, "broken_bonds_angstrom": {"Ga11–O216": 3.83, "In40–O105": 3.27, "Zn44–O264": 2.66, "O97–Al187": 2.47, "Al165–O222": 2.75, "Al179–O216": 2.73}}, {"eV_higher": 0.25, "net_spin_moment_mu_B": 1, "new_bonds_angstrom": {"In31–O218": 2.2, "Zn59–O138": 2.04, "Zn59–O271": 2.04, "O112–O271": 1.32}, "broken_bonds_angstrom": {"Zn59–O112": 3.1}}, {"eV_higher": 0.64, "net_spin_moment_mu_B": 1, "new_bonds_angstrom": {"In6–O132": 2.35, "Zn43–O104": 2.08, "Zn43–O271": 2.16, "O85–O271": 1.34, "Al170–O222": 2.23}, "broken_bonds_angstrom": {"Zn43–O85": 2.85, "O97–Al187": 2.41, "Al165–O222": 2.72}}, {"eV_higher": 0.68, "net_spin_moment_mu_B": 1, "new_bonds_angstrom": {"O246–O271": 1.38}, "broken_bonds_angstrom": {"In40–O246": 2.65}}, {"eV_higher": 0.99, "net_spin_moment_mu_B": 1, "new_bonds_angstrom": {"In3–O132": 2.3, "In3–O271": 2.25, "In6–O132": 2.33, "In38–O138": 2.23, "Al170–O222": 2.21, "O266–O271": 1.34}, "broken_bonds_angstrom": {"In3–O266": 2.7, "In10–O132": 2.61, "In24–O132": 3.19, "In38–O266": 3.07, "Zn41–O132": 2.83, "O97–Al187": 2.47, "Al165–O222": 2.75}}]}}, {"charge": "0", "formation_energy_eV": {"HISS": 0.54, "r²SCAN": 0.72}, "in_HSE06": {"net_spin_moment_mu_B": 0, "atoms": [{"atom": "O271", "bonds_angstrom": {"O112": 1.448, "In31": 2.182, "Zn43": 2.196}, "bond_angles_degrees": [100.6, 111.3, 137.0], "iao_charge": -0.56}, {"atom": "In31", "bonds_angstrom": {"O130": 2.004, "O70": 2.066, "O117": 2.142, "O271": 2.182, "O218": 2.38}, "iao_charge": 1.25, "iao_charge_in_the_clean_stack": 1.25}, {"atom": "O112", "bonds_angstrom": {"O271": 1.448, "Al179": 1.789, "Zn59": 2.039}, "bond_angles_degrees": [107.7, 119.4, 130.2], "iao_charge": -0.58, "iao_charge_in_the_clean_stack": -1.02}, {"atom": "In36", "bonds_angstrom": {"O206": 2.079, "O245": 2.085, "O75": 2.13, "O261": 2.172, "O70": 2.235}, "iao_charge": 1.15, "iao_charge_in_the_clean_stack": 1.15}, {"atom": "O224", "bonds_angstrom": {"Zn50": 1.906, "Zn56": 2.012, "In38": 2.202, "In6": 2.259}, "bond_angles_degrees": [88.0, 91.9, 93.5, 109.5, 126.6, 137.8], "iao_charge": -1.11, "iao_charge_in_the_clean_stack": -1.1}, {"atom": "Zn44", "bonds_angstrom": {"O193": 1.888, "O138": 1.918, "O104": 2.107, "O74": 2.167}, "bond_angles_degrees": [87.1, 88.0, 97.6, 108.3, 115.9, 143.0], "iao_charge": 1.51, "iao_charge_in_the_clean_stack": 1.52}, {"atom": "O264", "bonds_angstrom": {"Al178": 1.763, "Ga11": 2.048, "In14": 2.083}, "bond_angles_degrees": [90.2, 109.3, 160.3], "iao_charge": -0.89, "iao_charge_in_the_clean_stack": -1.0}, {"atom": "O134", "bonds_angstrom": {"Al149": 1.765, "Al182": 1.803, "Al171": 2.07}, "bond_angles_degrees": [90.5, 117.0, 127.2], "iao_charge": -0.89, "iao_charge_in_the_clean_stack": -0.89}], "new_bonds_angstrom": {"Ga11–O264": 2.05, "In31–O218": 2.38, "In31–O271": 2.18, "In38–O224": 2.2, "In39–O72": 2.24, "Zn43–O271": 2.2, "Zn44–O104": 2.11, "O112–O271": 1.45, "O134–Al171": 2.07}, "broken_bonds_angstrom": {"In31–O112": 3.03, "In36–O224": 3.59, "Zn44–O264": 2.82, "O134–Al179": 2.55}, "largest_move_of_a_host_atom_angstrom": {"within 5 Å": 0.94, "beyond": 0.32}, "localised_orbitals": [{"eV": -0.1, "spin": "both", "filling": 1.0, "share_on_the_near_atoms": 0.68, "largest_shares": {"O271": 0.34, "O112": 0.14, "O138": 0.05}}, {"eV": 0.09, "spin": "both", "filling": 1.0, "share_on_the_near_atoms": 0.86, "largest_shares": {"O271": 0.33, "O112": 0.31, "O70": 0.05}}], "included_correction_for_periodic_images_eV": -0.01, "near_atoms_angstrom": {"O271": [0.0, 0.0, 0.0], "O112": [0.04, 1.05, 1.0], "In31": [1.84, -1.16, 0.0], "Zn43": [-1.43, -1.52, -0.68], "O70": [0.51, -2.35, -1.03], "Al179": [-0.37, 0.32, 2.58], "O206": [1.8, 0.09, -2.32], "O106": [0.15, -1.38, 2.68], "Zn59": [-0.01, 3.0, 0.4], "O130": [3.05, 0.28, 0.7], "O216": [-2.06, -0.21, 2.49], "Zn56": [0.93, 1.81, -2.6], "In36": [0.43, -1.31, -3.01], "O85": [-3.08, -0.38, -1.15], "O266": [2.79, -0.61], "O193": [-2.06, -2.63, 0.76], "Ga11": [-1.6, -2.12, 2.47], "O224": [-1.04, 1.97, -2.96], "O245": [-1.54, -1.96, -2.82], "In6": [1.61, -1.86], "O117": [2.54, -2.46, 1.56], "O134": [1.96, 0.68, 3.53], "Al149": [3.32, 0.46, 2.42], "O218": [3.25, -2.41, -1.46], "In38": [-1.14, 4.06, -2.3], "Zn44": [-1.92, -4.45, 0.31], "Al182": [1.33, 2.23, 4.2], "O261": [0.78, -3.38, -3.55], "O138": [-1.41, 4.83, 1.0], "O264": [-4.04, 2.99], "O75": [0.49, -0.84, -5.09], "Zn50": [-1.9, 1.8, -4.66], "O104": [-1.61, -4.87, -1.73], "In14": [-0.5, 4.98, 2.83], "Al171": [2.2, -0.07, 5.44], "Al178": [-1.36, -3.64, 4.69], "O74": [-3.92, -5.26, 0.1]}}, "change of HSE06's formation energy in a cell of twice the area, eV": 0.24, "higher_forms_without_the_electronic_search": {"HSE06": [{"eV_higher": 0.28, "net_spin_moment_mu_B": 0, "new_bonds_angstrom": {"In31–O218": 2.36, "In31–O271": 2.15, "Zn59–O138": 2.25, "O112–O271": 1.45}, "broken_bonds_angstrom": {"In31–O112": 2.99}}], "r²SCAN": [{"eV_higher": 0.18, "net_spin_moment_mu_B": 0, "new_bonds_angstrom": {"In31–O218": 2.33, "In31–O271": 2.16, "Zn59–O138": 2.26, "O112–O271": 1.48}, "broken_bonds_angstrom": {"In31–O112": 2.99}}, {"eV_higher": 0.24, "net_spin_moment_mu_B": 0, "new_bonds_angstrom": {"Ga11–O264": 2.12, "In31–O271": 2.18, "Zn44–O104": 2.21, "Zn59–O271": 1.93, "O112–Al192": 1.94, "O112–O216": 1.46, "Al170–O222": 2.27}, "broken_bonds_angstrom": {"In31–O112": 4.62, "Zn44–O264": 2.51, "Zn59–O112": 3.55, "O97–Al187": 2.44, "O98–Al192": 2.45, "Al165–O222": 2.71, "Al179–O216": 2.9}}, {"eV_higher": 0.39, "net_spin_moment_mu_B": 0, "new_bonds_angstrom": {"Ga11–O271": 1.97, "Zn47–O105": 2.19, "O105–Al153": 2.15, "Al179–O271": 1.91, "Al192–O216": 1.95, "O216–O271": 1.46}, "broken_bonds_angstrom": {"Ga11–O216": 3.17, "In40–O105": 3.2, "O98–Al192": 2.31, "Al179–O216": 2.82}}, {"eV_higher": 0.49, "net_spin_moment_mu_B": 0, "new_bonds_angstrom": {"Zn47–O268": 2.2, "Zn47–O271": 2.0, "O105–Al153": 2.04, "Al170–O222": 2.22, "O216–O271": 1.49}, "broken_bonds_angstrom": {"In40–O105": 3.26, "Zn47–O216": 2.57, "O97–Al187": 2.52, "Al165–O222": 2.76}}, {"eV_higher": 0.55, "net_spin_moment_mu_B": 0, "new_bonds_angstrom": {"Ga11–O264": 2.08, "Zn44–O104": 2.18, "Al179–O271": 1.85, "O216–O271": 1.49}, "broken_bonds_angstrom": {"Zn44–O264": 2.6, "Al179–O216": 2.64}}, {"eV_higher": 0.58, "net_spin_moment_mu_B": 0, "new_bonds_angstrom": {"In31–O218": 2.32, "In31–O271": 2.21, "Zn56–O112": 2.25, "Zn59–O138": 2.1, "O112–O271": 1.48, "Al179–O271": 1.84}, "broken_bonds_angstrom": {"In31–O112": 2.82, "O112–Al179": 2.84}}, {"eV_higher": 0.62, "net_spin_moment_mu_B": 0, "new_bonds_angstrom": {"Ga11–O264": 2.07, "In31–O218": 2.32, "Zn43–O271": 2.23, "Zn44–O104": 2.14, "O112–O271": 1.52, "O134–Al171": 2.05, "Al179–O271": 1.86}, "broken_bonds_angstrom": {"Zn43–O245": 2.31, "Zn44–O264": 2.64, "O134–Al179": 2.88}}, {"eV_higher": 0.66, "net_spin_moment_mu_B": 0, "new_bonds_angstrom": {"In3–O271": 2.29, "In6–O271": 2.39, "Zn47–O271": 2.11, "O246–O271": 1.52}}, {"eV_higher": 0.78, "net_spin_moment_mu_B": 0, "new_bonds_angstrom": {"In3–O271": 2.16, "In38–O138": 2.17, "Zn43–O104": 2.17, "Zn47–O271": 2.12, "O115–Al182": 1.87, "O134–Al171": 1.95, "O266–O271": 1.51}, "broken_bonds_angstrom": {"In3–O266": 2.51, "In14–O115": 2.92, "In38–O266": 2.86, "Zn41–O132": 2.6, "O134–Al182": 2.65}}, {"eV_higher": 0.88, "net_spin_moment_mu_B": 0, "new_bonds_angstrom": {"In6–O132": 2.46, "In36–O271": 2.45, "Zn43–O104": 2.15, "Zn43–O271": 2.03, "O85–O271": 1.48}, "broken_bonds_angstrom": {"In36–O261": 2.72, "Zn43–O85": 2.76}}]}}, {"charge": "−1", "in_HSE06": {"net_spin_moment_mu_B": 1, "atoms": [{"atom": "O271", "bonds_angstrom": {"Al179": 1.972, "In3": 2.241}, "bond_angles_degrees": [168.2], "iao_charge": -0.54}, {"atom": "In31", "bonds_angstrom": {"O130": 2.033, "O70": 2.064, "O112": 2.1, "O117": 2.179, "O106": 2.331}, "iao_charge": 1.25, "iao_charge_in_the_clean_stack": 1.25}, {"atom": "O206", "bonds_angstrom": {"Zn56": 1.934, "In36": 2.087, "In30": 2.113}, "bond_angles_degrees": [94.1, 113.9, 136.7], "iao_charge": -0.98, "iao_charge_in_the_clean_stack": -0.95}, {"atom": "Zn44", "bonds_angstrom": {"O138": 1.867, "O193": 1.868, "O74": 2.072, "O104": 2.215}, "bond_angles_degrees": [89.1, 89.3, 93.9, 104.7, 112.4, 151.2], "iao_charge": 1.5, "iao_charge_in_the_clean_stack": 1.52}, {"atom": "O264", "bonds_angstrom": {"Ga11": 2.101, "In14": 2.117}, "bond_angles_degrees": [89.0, 109.1, 161.8], "iao_charge": -0.91, "iao_charge_in_the_clean_stack": -1.0}, {"atom": "O134", "bonds_angstrom": {"Al149": 1.757, "Al182": 1.774, "Al171": 1.986}, "bond_angles_degrees": [91.8, 121.5, 128.8], "iao_charge": -0.9, "iao_charge_in_the_clean_stack": -0.89}, {"atom": "Al179", "bonds_angstrom": {"O112": 1.754, "O216": 1.758, "O62": 1.836, "O271": 1.972, "O106": 2.076}, "iao_charge": 1.25, "iao_charge_in_the_clean_stack": 1.27}], "new_bonds_angstrom": {"In3–O271": 2.24, "Ga11–O264": 2.1, "In31–O106": 2.33, "Zn44–O104": 2.22, "O134–Al171": 1.99, "Al179–O271": 1.97}, "broken_bonds_angstrom": {"In31–O206": 3.02, "Zn44–O264": 2.65, "O134–Al179": 3.09}, "largest_move_of_a_host_atom_angstrom": {"within 5 Å": 0.65, "beyond": 0.25}, "hirshfeld_spins": {"O271": 0.83}, "hyperfine_couplings_MHz": [{"atom": "O271", "isotope": "O-17", "isotropic": -45.7, "principal_values": [-310.9, 86.1, 87.7]}, {"atom": "O112", "isotope": "O-17", "isotropic": -9.3, "principal_values": [-26.7, -0.6, -0.4]}, {"atom": "O266", "isotope": "O-17", "isotropic": -10.4, "principal_values": [-22.4, -4.5, -4.3]}, {"atom": "Al179", "isotope": "Al-27", "isotropic": -15.5, "principal_values": [-16.8, -16.5, -13.2]}], "localised_orbitals": [{"eV": 2.64, "spin": "down", "filling": 0.0, "share_on_the_near_atoms": 0.93, "largest_shares": {"O271": 0.75}}], "included_correction_for_periodic_images_eV": 0.05, "near_atoms_angstrom": {"O112": [0.18, 0.83, 0.79], "In31": [1.36, -0.88, 0.52], "O70": [0.35, -2.0, -0.9], "Al179": [0.6, 2.28], "Zn43": [-1.71, -1.96, -0.89], "O106": [0.12, -1.3, 2.45], "Zn59": [0.06, 2.75, 0.38], "O206": [1.81, 0.15, -2.29], "In36": [-0.94, -2.97], "O130": [3.07, 0.19], "O271": [-1.79, 2.12, 1.65], "Zn56": [0.98, 1.87, -2.58], "O85": [-3.12, -0.45, -1.14], "O266": [-1.69, 2.8, -0.84], "O216": [-2.2, -0.3, 2.55], "O193": [-2.22, -2.64, 0.8], "Ga11": [-1.62, -2.1, 2.45], "O117": [2.46, -2.45, 1.55], "O62": [-0.33, 1.73, 3.68], "Al149": [3.39, 0.46, 2.43], "O134": [2.09, 0.65, 3.59], "In30": [3.67, -0.75, -2.72], "In3": [-3.11, 3.57, 0.58], "Al182": [1.35, 2.15, 4.2], "Zn44": [-2.1, -4.48, 0.49], "O138": [-1.43, 4.83, 0.92], "O264": [-1.14, -4.09], "O104": [-1.6, -4.66, -1.66], "In14": [-0.53, 4.89, 2.76], "Al171": [2.22, -0.09, 5.43], "Al178": [-1.36, -3.69, 4.63], "O74": [-3.95, -5.33, 0.1]}}, "change of HSE06's formation energy in a cell of twice the area, eV": 0.02}, {"charge": "−2", "formation_energy_eV": {"HSE06": 3.92, "HISS": 4.67, "r²SCAN": 1.93}, "in_HSE06": {"net_spin_moment_mu_B": 0, "atoms": [{"atom": "O271", "bonds_angstrom": {"In3": 2.122, "In14": 2.171, "Zn59": 2.269}, "bond_angles_degrees": [82.3, 86.5, 97.2, 98.0, 117.2, 144.6], "iao_charge": -0.94}, {"atom": "In31", "bonds_angstrom": {"O130": 2.057, "O70": 2.081, "O112": 2.1, "O106": 2.187, "O117": 2.191}, "iao_charge": 1.26, "iao_charge_in_the_clean_stack": 1.25}, {"atom": "O206", "bonds_angstrom": {"Zn56": 1.945, "In36": 2.078, "In30": 2.098}, "bond_angles_degrees": [94.2, 113.7, 140.4], "iao_charge": -0.99, "iao_charge_in_the_clean_stack": -0.95}, {"atom": "O106", "bonds_angstrom": {"Ga11": 1.816, "In25": 2.09, "In31": 2.187}, "bond_angles_degrees": [103.3, 120.9, 130.3], "iao_charge": -0.83, "iao_charge_in_the_clean_stack": -0.85}, {"atom": "Al179", "bonds_angstrom": {"O112": 1.727, "O62": 1.802}, "bond_angles_degrees": [92.4, 102.6, 106.5, 108.8, 117.4, 124.8], "iao_charge": 1.25, "iao_charge_in_the_clean_stack": 1.27}, {"atom": "O134", "bonds_angstrom": {"Al149": 1.765, "Al182": 1.787, "Al171": 1.958}, "bond_angles_degrees": [92.1, 122.7, 129.3], "iao_charge": -0.9, "iao_charge_in_the_clean_stack": -0.89}], "new_bonds_angstrom": {"In3–O271": 2.12, "In14–O271": 2.17, "In31–O106": 2.19, "In38–O138": 2.28, "Zn43–O104": 2.23, "Zn59–O271": 2.27, "O134–Al171": 1.96}, "broken_bonds_angstrom": {"In31–O206": 3.26, "O134–Al179": 3.33}, "largest_move_of_a_host_atom_angstrom": {"within 5 Å": 1.07, "beyond": 0.29}, "near_atoms_angstrom": {"O112": [0.18, 0.84, 0.84], "In31": [1.3, -0.93, 0.63], "O70": [0.4, -2.0, -0.91], "Al179": [-0.86, 1.16, 2.18], "Zn59": [0.13, 2.71, 0.25], "O106": [0.19, -1.62, 2.38], "Zn43": [-1.64, -2.24, -0.99], "O206": [1.84, 0.22, -2.36], "In36": [0.2, -0.9, -2.97], "O130": [3.03, 0.18], "O216": [-2.13, 0.01, 2.51], "O85": [-3.06, -0.44, -1.17], "Ga11": [-1.63, 2.35], "O266": [-1.63, 2.8, -0.95], "Zn56": [0.95, 1.93, -2.61], "O193": [-2.26, -2.51, 0.83], "O271": [-1.58, 2.68], "O117": [2.52, -2.51, 1.52], "Al149": [3.36, 0.43, 2.44], "O62": [-0.32, 1.79, 3.78], "O134": [2.09, 0.64, 3.64], "In30": [3.69, -2.74], "In25": [1.6, -2.76, 3.43], "In3": [-3.03, 3.62, 0.51], "Al182": [1.37, 2.14, 4.28], "In14": [-0.69, 4.48, 2.59], "Al171": [2.19, -0.16, 5.43]}}, "change of HSE06's formation energy in a cell of twice the area, eV": 0.1, "higher_forms_without_the_electronic_search": {"r²SCAN": [{"eV_higher": 0.4, "net_spin_moment_mu_B": 0, "new_bonds_angstrom": {"In3–O271": 2.12, "In14–O271": 2.16, "In38–O138": 2.21, "Zn47–O271": 2.02, "Zn59–O271": 2.09, "O115–Al182": 1.89, "O134–Al171": 1.95, "Al156–O210": 2.14}, "broken_bonds_angstrom": {"In14–O115": 2.89, "In38–O132": 2.71, "O134–Al182": 2.63}}]}}], "charges_tried_and_not_held": {"r²SCAN": {"−1": "the charge or a change of bonds went elsewhere in the stack"}}, "agreement_of_the_functionals": {"formation_energies_of_one_sign": "4 of 5"}, "run_times": ["r²SCAN relaxation in our DFT code, 43 runs (270 to 271 atoms): 64 to 1,512 s each on 16 vCPUs (AMD EPYC, AMD EPYC 9755, Intel Xeon, Intel Xeon 6975P-C).", "search of the defect's forms with the learned potential PET-MAD, 2 runs (271 atoms): 699 to 833 s each on 16 vCPUs (AMD EPYC).", "r²SCAN single point with a search for lower states in our DFT code, 5 runs (270 to 271 atoms): 129 to 1,033 s each on 16 vCPUs (AMD EPYC, Intel Xeon).", "r²SCAN rough single points on the proposed forms in our DFT code, 8 runs (271 atoms): 95 to 192 s each on 16 vCPUs (AMD EPYC, AMD EPYC 9755, Intel Xeon).", "relaxations with a learned potential, and not DFT, 5 runs (271 atoms): 8 to 26 s each on one shared H100.", "HSE06 relaxation in our DFT code, 2 runs (270 to 540 atoms): 25 to 32 s each on one H200.", "HSE06 single point with a search for lower states in our DFT code (270 atoms): 598 s on 32 vCPUs (AMD EPYC).", "HSE06 relaxation in our DFT code, 12 runs (271 to 541 atoms): 18 to 123 s each on one H100.", "HSE06 single point with a search for lower states in our DFT code, 8 runs (271 atoms): 37 to 270 s each on one H100.", "HISS single point with a search for lower states in our DFT code, 5 runs (271 atoms): 56 to 98 s each on one H100.", "HISS single point with a search for lower states in our DFT code (270 atoms): 909 s on 32 vCPUs (Intel Xeon).", "TASK single point with a search for lower states in our DFT code, 5 runs (271 atoms): 12 to 17 s each on one H100.", "TASK single point with a search for lower states in our DFT code (270 atoms): 136 s on 16 vCPUs (AMD EPYC).", "r²SCAN relaxation in our DFT code (270 atoms): 15 s on one H100."]}